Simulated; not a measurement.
{"formula": "Ag7Zn2Ga2", "space_group": "Imm2", "property": "orbital make-up of the electronic states", "method": {"name": "r²SCAN, with Löwdin's projections of the states", "program": "our DFT code", "known_error": "In our tests on 61 crystals, our DFT code and VASP agreed within 0.05 eV on a centre and 1 point on a share nine times in ten, but another choice of orbitals often changes a share by 10 to 60% of itself, and typically moves a centre by 0.1 eV, or by 0.3 for an early metal's d and 0.7 for a metal's p."}, "notes": ["Our DFT code projects the states on free atoms' orbitals, made orthogonal by Löwdin's method, and our own script averages over energy, so counts and shares are approximate.", "A shell's centre is the mean energy of the middle 80% of its filled states, over all its element's atoms, and its marks are the means around their 10% and 90% points. Its count includes its share of the bonds, so a formally empty shell has one too.", "In our tests against measurement (in arXiv:1505.05245 and arXiv:2007.11150), r²SCAN put the d states of Zn and Cd 1.6 to 3.2 eV too high.", "Energies are from the Fermi level, and states are counted down to −12 eV, or −17 for Zn 3d, Ga 4s and Ga 4p. A shell may have gaps between its marks, so its centre is a mean and needn't be a level. Weight in a distant band can pull a mark far out, and the centre too.", "Densities of states are of both spins, and are converged to about 5%, except beside narrow peaks and in dips. Those at the Fermi level are averaged over about 0.1 eV, so beside a steep edge they take in its tail."], "caution": "Some of these results are doubtful; see the notes after them.", "values": {"filled_shells": {"Ag 4d": {"electrons_per_atom": 9.8, "centre_eV": -5.21, "lower_mark_eV": -6.4, "upper_mark_eV": -4.1}, "Zn 3d": {"electrons_per_atom": 10.0, "centre_eV": -7.79, "lower_mark_eV": -8.0, "upper_mark_eV": -7.0}, "Ga 4s": {"electrons_per_atom": 1.5, "centre_eV": -6.71, "lower_mark_eV": -9.1, "upper_mark_eV": -1.5}, "Ga 4p": {"electrons_per_atom": 2.9, "centre_eV": -3.32, "lower_mark_eV": -6.8, "upper_mark_eV": -0.5}}, "states_at_the_fermi_level_per_eV_per_atom": 0.25, "mean_states_per_eV_per_atom_in_ranges_from_the_fermi_level": {"−1.5 to 0 eV": 0.29, "−0.3 to 0 eV": 0.27, "0 to 0.3 eV": 0.23, "0 to 1.5 eV": 0.23}, "shares_at_the_fermi_level_percent": {"Ga 4p": 38, "Ag 4d": 12, "Ga 4s": 7, "the rest": 43}, "states_at_the_fermi_level_per_eV_per_atom_of_its_element": {"Ag 4d": 0.049, "Zn 3d": 0.005, "Ga 4s": 0.094, "Ga 4p": 0.53}}, "structure": {"cell": {"a": 4.401, "b": 11.564, "c": 7.21}, "sites": [["Ag", "2a", 0, 0, 0], ["Ag", "4d", 0, 0.1383, 0.3248], ["Ag", "4d", 0, 0.3444, 0.5432], ["Ag", "4d", 0, 0.3629, 0.1318], ["Zn", "2a", 0, 0, 0.6255], ["Zn", "2b", 0, 0.5, 0.8254], ["Ga", "4d", 0, 0.2065, 0.8365]], "relaxed_in": "r²SCAN", "starting_structure": "a calculated one from the Alexandria database"}, "ground_state": {"method": "r²SCAN", "program": "our DFT code", "energy_above_hull_meV_per_atom": 52, "magnetic_order": "none"}, "notes_on_the_results": {"notes": ["Within 1.5 eV of the Fermi level the density of states, per eV and atom and averaged over about 0.1 eV, is highest (0.32) at −0.85 eV. Within 1.5 eV of the Fermi level it is lowest (0.19) at the upper end of that range.", "The rest of the states lies in shells that aren't named, such as most elements' outer s, or in no orbital, as between the atoms. At the Fermi level it is so large that the named shells are a poor description. Most metals' empty p shells aren't projected on, so their neighbours' counts and shares take in part of that weight."]}, "run_times": {"this_property": ["Our DFT code, r²SCAN single point with density of states (11 atoms, 9×9×9 k-mesh, 16×16×16 k-mesh for the density of states): 2.1 min on 16 vCPUs (AMD EPYC)."]}}